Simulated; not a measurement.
{"formula": "Nb6VFe", "space_group": "I4/mmm", "property": "relaxed structure and formation energy", "method": {"name": "r²SCAN", "program": "dft", "known_error": "On magnetic metals in our tests, it missed measured formation enthalpies by 0.08 eV per atom and volumes by 2% on average. Its competing phases and elements may have used any of our builds. Put on one zero, their energies agreed within 0.13 meV per atom in nine of ten, but about one magnetic run in fifty ended in another state."}, "notes": ["A learned potential took the relaxation's first steps, and DFT finished it. No distortion of lower symmetry was looked for, except any that an order of spins or orbitals brings, so the crystal may be unstable against one.", "The hull is built from a list of measured and predicted phases of these elements, in the same method. Most of those were relaxed by a learned potential and then loosely by DFT, which in a few left the potential's cell as it was.", "In our tests the cohesive energies of 22 transition metals missed by 0.4 eV per atom on average, and a compound carries its elements' errors in proportion.", "The states at the Fermi level are averaged over about 0.1 eV.", "A label such as Nb1 counts that element's sites, in the structure's order.", "The formation energy is relative to bcc Nb, bcc V and ferromagnetic bcc Fe.", "Our list of phases has no other structure of this formula, so none was compared.", "r²SCAN puts the magnetic metals Cr, Fe and Co too low in energy beside many of their compounds, so one that has been made can seem unstable, most of all where that element is among its competing phases. In our tests, the formation energies of CoSb, Co₂P, Zr₂Co, HfCo₂, FeGe, FeSi and Cr₃Si lay about 0.1 to 0.2 eV per atom above measured ones, but those of Pt's alloys with Cr or Fe (CrPt₃, FePt, FePt₃ and Fe₃Pt) lay about as far below.", "r²SCAN can give a metal moments that are too large, or that the real one lacks, and can choose the wrong order."], "structure": {"cell": {"a": 4.563, "c": 12.783}, "sites": [["Nb", "4e", 0, 0, 0.2465], ["Nb", "8g", 0, 0.5, 0.1196], ["V", "2a", 0, 0, 0], ["Fe", "2b", 0, 0, 0.5]], "relaxed_in": "r²SCAN", "before_relaxation": {"source": "a calculated one from the Alexandria database", "space_group": "I4/mmm", "cell": {"a": 4.543, "c": 12.941}, "sites": [["Nb", "4e", 0, 0, 0.2465], ["Nb", "8g", 0, 0.5, 0.1187], ["V", "2a", 0, 0, 0], ["Fe", "2b", 0, 0, 0.5]]}}, "values": {"formation_energy_eV_per_atom": 0.048, "energy_above_hull_meV_per_atom": 78, "cohesive_energy_eV_per_atom": 5.94, "band_gap_eV": 0.0, "states_at_fermi_level_per_eV_per_atom": 0.87, "unenhanced_sommerfeld_coefficient_mJ_per_K2_per_mol_of_atoms": 2.06, "density_g_per_cm3": 8.29, "volume_Å3_per_atom": 16.64, "magnetic_order": "antiferromagnetic", "kind_of_order_is_decided_in_this_method": true, "net_moment_μB_per_formula_unit": 0.0, "dimensions_of_bonding": 3, "is_polar": false, "nearest_neighbours_Å": {"Nb–Fe": 2.75, "Nb–V": 2.75, "Nb–Nb": 2.8}, "neighbours": {"Nb1": "12 Nb (4 at 2.80, 4 at 2.85 and 4 at 3.23 Å), 1 V at 3.15 Å and 1 Fe at 3.24 Å", "Nb2": "2 V at 2.75 Å, 2 Fe at 2.75 Å and 10 Nb at 2.80 to 3.33 Å", "V": "10 Nb (8 at 2.75 and 2 at 3.15 Å) and 4 Fe at 3.23 Å", "Fe": "10 Nb (8 at 2.75 and 2 at 3.24 Å) and 4 V at 3.23 Å"}, "lowest_mixture_of_other_formulas": [{"formula": "Nb", "share_of_atoms": 0.7}, {"formula": "VFe2", "space_group": "I4/mmm", "share_of_atoms": 0.15, "formation_energy_eV_per_atom": -0.127, "structure_is_by_analogy": true}, {"formula": "Nb2V3Fe", "space_group": "R-3m", "share_of_atoms": 0.15, "formation_energy_eV_per_atom": -0.073, "structure_is_from": "Alexandria"}], "energy_above_that_mixture_meV_per_atom": 78}, "run_times": {"relaxation_and_ground_state": ["The learned potential PET-OMat, first guess at the structure, which DFT may not use (8 atoms): 6 s on 4 vCPUs (AMD EPYC).", "r²SCAN single point, 10 runs: from 9 s (8 atoms, 75 k-points, spin-polarised) to 44 s (8 atoms, 800 k-points, spin-polarised) on 4 vCPUs (AMD EPYC), summing to 2.6 min.", "r²SCAN single point, 9 runs (spin-polarised): from 10 s (16 atoms, 128 k-points, light settings) to 45 s (16 atoms, 288 k-points, light settings) on 16 vCPUs (AMD EPYC), summing to 3.3 min.", "r²SCAN relaxation, 3 runs (spin-polarised): from 10 s (8 atoms, 256 k-points, 6 steps) to 61 s (16 atoms, 400 k-points, 4 steps) on 16 vCPUs (AMD EPYC), summing to 94 s.", "r²SCAN single point with band energies (16 atoms, 400 k-points, bands at 138 k-points, spin-polarised): 59 s on 16 vCPUs (AMD EPYC).", "Together these used 1.7 vCPU-hours."]}}